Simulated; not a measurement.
{"formula": "Pd6Sb2P", "space_group": "P-62m", "property": "electric field gradients and quadrupole couplings", "method": {"name": "r²SCAN", "program": "dft", "known_error": "In our tests on 74 crystals, 83 quadrupole couplings of various elements lay typically 10% from the measured ones, and within 25% four times in five, though small ones can be far off."}, "notes": ["The gradients are for atoms at rest. Vzz is the tensor's principal value of largest size. A coupling is the size of eQVzz/h, for the isotope's tabulated quadrupole moment Q (Stone, IAEA, INDC(NDS)-0833, 2021). A site's number counts its element's sites in the structure's order.", "Spin–orbit coupling is left out, which can move the gradients at and beside Sb. In our tests it moved some heavy elements' by next to nothing, and Bi's in Bi₂Se₃ by over half."], "caution": "Some of these results are doubtful; see the notes after them.", "values": {"sites": {"Pd1": {"Vzz_1e21_V_per_m2": null}, "Pd2": {"Vzz_1e21_V_per_m2": null}, "Sb": {"Vzz_1e21_V_per_m2": 9.4, "asymmetry": 0.0, "Vzz_axis": "along c", "isotope": "121Sb", "quadrupole_coupling_size_MHz": 123, "highest_NQR_line_MHz": 37.0}, "P": {"Vzz_1e21_V_per_m2": -2.36, "asymmetry": 0.0}}}, "structure": {"cell": {"a": 6.888, "c": 3.633}, "sites": [["Pd", "3f", 0.2429, 0, 0], ["Pd", "3g", 0.621, 0, 0.5], ["Sb", "2c", "1/3", "2/3", 0], ["P", "1b", 0, 0, 0.5]], "relaxed_in": "r²SCAN", "starting_structure": "a calculated one from the Alexandria database"}, "ground_state": {"method": "r²SCAN", "program": "dft", "energy_above_hull_meV_per_atom": 56, "magnetic_order": "none"}, "notes_on_the_results": {"notes": ["In 10²¹ V/m², Vzz comes out as −4.23 (asymmetry 0.35) at Pd1 and −0.99 (asymmetry 0.51) at Pd2. That isn't given as a value, since it's what is left of large parts that cancel, on which our codes have disagreed.", "By Löwdin's projections, Sb's p orbital along the axis of Vzz holds 1.08 electrons, and the two across it 1.15 each on average. These counts move charge from anions to cations, so they compare only between sites with like neighbours, and to about 0.03 electron. In our tests an imbalance of under 0.2 electron followed the gradient poorly.", "At P, a coarser mesh of k-points may change the gradient by up to a quarter, or by 0.04 × 10²¹ V/m² where it is small."]}, "run_times": {"this_property": ["r²SCAN single point with electric field gradients (9 atoms, 3,312 k-points): 20 s on 16 vCPUs (AMD EPYC).", "r²SCAN single point with electric field gradients (9 atoms, 1,800 k-points): 44 s on 4 vCPUs (AMD EPYC).", "r²SCAN single point (9 atoms, 686 k-points): 33 s on 4 vCPUs (AMD EPYC).", "Together these used 10 vCPU-minutes."]}}